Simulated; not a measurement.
{"formula": "ZrRu6P4", "space_group": "P-6m2", "property": "surface energy and work function", "of": {"face": "(1 0 -1 0)", "terminations": ["Ru, with 2 P at 1.20 Å beneath it as cut", "2 Ru, with P at 0.92 Å beneath it as cut"]}, "method": {"name": "r²SCAN on a slab", "program": "dft", "known_error": "In our r²SCAN tests, work functions were 0.2 eV too low on average and up to 0.7 (37 faces of 16 crystals), and five elements' mean surface energies within 21% of measurement; compounds' are untested."}, "notes": ["The surface stress is rough: in our test on one face of a metal, it went from 0.8 to 1.9 N/m with the mesh and the thickness.", "The cut breaks 31.5 Ru–Ru (2.73 to 2.83 Å), 23.7 Ru–P (2.47 to 2.48 Å) and 7.9 Zr–Ru (3.44 Å) bonds per nm², for the two new faces together.", "The slab's two sides differ, so its energy and stress are their means, and any pair of numbers is in the order of the terminations.", "The slab is bare and stoichiometric. A learned potential (PET-OMat) chose its cut and starting positions, from which r²SCAN relaxed it, with its middle held. A reconstruction may have been missed, and no other thickness was tried."], "values": {"mean_surface_energy_J_per_m2": 2.31, "work_function_eV": [4.13, 4.5], "mean_tensile_surface_stress_averaged_over_directions_N_per_m": 2.6, "outer_atoms_move_out_from_slab_middle_A": [{"Ru": -0.19}, {"Ru": -0.2}]}, "structure": {"cell": {"a": 6.841, "c": 3.707}, "sites": [["Zr", "1a", 0, 0, 0], ["Ru", "3j", 0.5336, 0.4664, 0], ["Ru", "3k", 0.1957, 0.8043, 0.5], ["P", "1c", "1/3", "2/3", 0], ["P", "3k", 0.8109, 0.1891, 0.5]], "relaxed_in": "r²SCAN", "starting_structure": "a calculated one, made by putting other elements into a structure from the Materials Project or the Crystallography Open Database and relaxing it with the learned potential PET-OMat", "slab": {"atoms": 22, "thickness_A": 11.8, "surface_cell": {"a": 3.71, "b": 6.84, "gamma": 90.0}}}, "ground_state": {"method": "r²SCAN", "program": "dft", "energy_above_hull_meV_per_atom": 12, "magnetic_order": "none"}, "notes_on_the_results": {"notes": ["Another cut of this face gives 2.33 J/m², as the mean of its two sides."]}, "run_times": {"this_property": ["The learned potential PET-OMat, first guess at the structure, which DFT may not use (11 atoms): 8 s on 4 vCPUs (AMD EPYC).", "The learned potential PET-OMat, screening and relaxations of candidate slabs, 3 runs (at most 112 atoms): from 33 s (1 face) to 4.7 min (11 faces) on 16 vCPUs (AMD EPYC), summing to 6.4 min.", "r²SCAN relaxation in a fixed cell, 4 runs (cell with vacuum): from 38 s (33 atoms, 36 k-points, 6 steps) to 71 s (44 atoms, 30 k-points, 6 steps) on 16 vCPUs, summing to 3.7 min.", "r²SCAN single point, 6 runs: from 32 s (33 atoms, 64 k-points, cell with vacuum) to 3.0 min (55 atoms, 64 k-points, cell with vacuum) on 16 vCPUs (Intel Xeon), summing to 9.1 min.", "r²SCAN single point, 2 runs (11 atoms): 49 s (1,152 k-points) and 2.5 min (1,320 k-points) on 4 vCPUs (Intel Xeon).", "Together these used 5.4 vCPU-hours.", "These runs were for 4 cuts of its faces together."]}}